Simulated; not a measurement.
{"formula": "Rb4HgBi2", "space_group": "R-3m", "property": "band gap", "method": {"name": "HSE06, without phonons or spin–orbit coupling, but for the values that name the coupling", "program": "dft", "known_error": "In our tests on 56 compounds of Tl, Pb or Bi, HSE06 without spin–orbit coupling missed the measured gap by 0.5 eV on average, and was usually too wide."}, "notes": ["The change that spin–orbit coupling makes to the gap is from HSE06 made self-consistent with it.", "The gap with the coupling is the one to compare with measurement.", "In our tests on 16 gaps under 4 eV, HSE06 with the coupling was 0.2 eV narrower than measured on average, and it can be 1 eV narrower in an ionic crystal.", "Coordinates of k are in the reciprocal axes of the conventional cell.", "The remaining notes are on the crystal's structure and ground state.", "The ground state's two gaps alone don't show whether spin–orbit coupling has inverted the bands."], "caution": "Some of these results are doubtful; see the notes after them.", "values": {"band_gap_eV": 0.93, "gap_type": "indirect", "valence_top_at": "zone-boundary point k = (0.5, 0, 0.5)", "conduction_bottom_at": "Γ", "least_direct_gap_eV": 0.98, "least_direct_gap_at": "Γ", "band_gap_with_spin_orbit_eV": 0.49, "gap_type_with_spin_orbit": "direct, or nearly so", "least_direct_gap_with_spin_orbit_eV": 0.49}, "structure": {"cell": {"a": 6.275, "c": 30.921}, "sites": [["Rb", "6c", 0, 0, 0.2076], ["Rb", "6c", 0, 0, 0.3792], ["Hg", "3a", 0, 0, 0], ["Bi", "6c", 0, 0, 0.0886]], "relaxed_in": "r²SCAN+rVV10", "starting_structure": "a calculated one from the Open Quantum Materials Database"}, "ground_state": {"method": "r²SCAN+rVV10", "program": "dft", "energy_above_hull_meV_per_atom": 0, "band_gap_eV": 0.68, "band_gap_with_spin_orbit_eV": 0.31, "magnetic_order": "none"}, "notes_on_the_results": {"notes": ["In so narrow a gap the coupling may have inverted the bands, which this calculation doesn't check."]}, "run_times": {"this_property": ["HSE06 single point with band energies, 3 runs (7 atoms): from 11 s (25 k-points, bands at 3 k-points) to 38 s (49 k-points, bands at 3 k-points) on 16 vCPUs (Intel Xeon), summing to 79 s.", "HSE06+SOC single point with band energies (7 atoms, 36 k-points, bands at 1 k-point): 73 s on 32 vCPUs (Intel Xeon).", "Together these used 60 vCPU-minutes."]}}